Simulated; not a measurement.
{"material": "amorphous SiO₂/largely crystalline HfO₂ with an oxide layer of 75% Ba and 25% Ge", "family": "dipole layers between amorphous silica and largely crystalline hafnia", "design": {"dopant": "Ba", "codopant": "Ge", "share": 25}, "added_cations_1e14_per_cm2": {"Ba": 5.44, "Ge": 1.81}, "method": "Learned potentials made this structure. NEP89 quenched the two films, and PET-MAD relaxed them, and then, with every mass set to 25 u, melted the middle of the stack at 5000 K, held it at 3200 K for 4.5 ps, cooled it to 1400 K in 9 ps and then to 100 K, and relaxed it. r²SCAN at 500 eV (PAW, Γ point, dipole correction) then relaxed it for up to 12 steps, towards 0.12 eV/Å. Atoms tagged 0 stayed where the potentials put them, and those tagged 2 moved as one body. The undoped stacks' and crystalline oxides' values were calculated beforehand in the DFT code, with the same PAW files. A threshold shift is the vacuum step of a blank, which is the same stack with a layer of HfO₂, less this stack's.", "check_against_measurements": "This method missed its check: for six elements, differences between mean shifts were 0.32 V off, where 0.25 was allowed and predicting no change gives 0.44. That supports a large change's direction, and not its size. The other quantities are unchecked. No measured shift was compared for Ba. No measured shift was compared for Ge.", "limits": "There is no silicon channel, gate metal or fixed charge, and the layer was put at the interface by hand. The potentials have no explicit long-range electrostatics. PET-MAD's energies favour large dipoles more than r²SCAN's do, so it probably exaggerates differences between layers. The slab's free faces can set its gap. The melt's height is fixed by an assumed volume for each oxide, which the added thickness mostly repeats.", "note": "This is one small glass. Its step scatters from glass to glass by 0.6 to 1.2 V, depending on the layer, so only the mean of many is a prediction. A state's shares are as the DFT code divides it among the atoms, and another division would give other shares.", "zero_of_the_shifts": "The blank only adds HfO₂ to HfO₂, which should shift nothing, yet its vacuum step lies 0.26 ± 0.05 V from that of the stack with no layer, for an unknown cause. So the zero of these shifts is unsure by about that much, and those from the blank were mostly more negative than the measured ones.", "threshold_shift_of_all_cells_V": {"mean": -1.152, "standard_error": 0.093, "cells": 126, "mean_from_the_stack_with_no_layer": -0.889}, "r2SCAN": {"vacuum_step_hafnia_less_silica_eV": 0.094, "slab_gap_eV": 3.957, "highest_filled_state_shares": {"O": 0.96, "Si": 0.0, "Hf": 0.04, "Ba": 0.0, "Ge": 0.0}, "lowest_empty_state_shares": {"O": 0.7, "Si": 0.2, "Hf": 0.01, "Ba": 0.06, "Ge": 0.02}, "threshold_shift_V": -1.101, "largest_force_left_eV_per_angstrom": 0.116, "dopants": {"Ba": {"effective_coordination_number": 5.14, "oxygen_bond_angstrom": 2.697, "share_of_its_oxygens_on_Si": 0.52, "share_of_its_oxygens_on_Hf": 0.59}, "Ge": {"effective_coordination_number": 3.85, "oxygen_bond_angstrom": 1.757, "share_of_its_oxygens_on_Si": 0.38, "share_of_its_oxygens_on_Hf": 0.5}}, "Si_O_Si_bridges": 42, "oxygens_on_one_Si": 12, "O_O_bonds": 0}, "structure_from_the_learned_potentials": {"cell_angstrom": [10.5, 10.5, 30.0], "elements": "O Si O Si O O O O O O Si O Si O O O O Si O Si O O O Si O O Si O O O O Si Si Si O O Si O Si O O O O O O O Si Si Si O Si O Si Si O Si O O O O Si O Si Si O O O O O O Si O O Hf O O Hf Hf Hf Hf O Hf O O Hf O Hf Hf Hf Hf O Hf O O O Hf O O Hf Hf O O O O O O O O O O O Hf Hf O O O O O Hf O Hf Hf O Hf Hf O O O Hf O O O O O O O Hf O O O O O O O Ba O Ba O O O O Ba Ge O O O Ba Ba O Ba O Ge", "tags": "011100111010010010100100011001100000111000110001110100000111101111111011211212222112122221111221122112222122121211212221211211122221121111121211111111111111111111", "positions_angstrom": [[3.092, 1.121, 7.808], [1.196, 1.981, 15.306], [5.275, 5.845, 10.123], [6.091, 9.225, 11.086], [2.183, 6.984, 6.017], [3.866, 6.94, 8.058], [1.806, 2.286, 9.733], [6.626, 5.255, 12.402], [3.171, 1.139, 11.644], [9.058, 6.115, 8.726], [3.105, 10.05, 11.037], [5.565, 9.463, 7.65], [1.804, 0.98, 8.774], [0.412, 3.21, 14.442], [3.583, 2.873, 5.994], [0.832, 9.074, 6.656], [9.296, 1.996, 10.425], [8.568, 6.41, 7.216], [2.019, 10.202, 9.774], [7.041, 9.083, 8.211], [3.903, 4.361, 8.291], [10.256, 1.573, 16.17], [1.005, 6.893, 8.329], [4.42, 4.039, 6.777], [9.868, 6.897, 6.326], [5.889, 7.787, 11.856], [5.976, 1.464, 15.813], [9.535, 0.22, 5.647], [8.294, 2.97, 8.277], [0.737, 2.365, 12.08], [4.662, 9.806, 10.55], [8.001, 0.454, 6.18], [0.483, 0.132, 6.382], [3.167, 1.306, 6.203], [6.786, 10.088, 5.442], [8.024, 4.979, 6.593], [2.746, 5.309, 11.791], [9.154, 6.044, 12.515], [8.186, 4.857, 12.07], [7.524, 7.674, 7.458], [7.779, 2.079, 6.002], [0.487, 0.898, 7.829], [7.084, 8.896, 9.799], [0.117, 7.022, 10.736], [7.997, 10.326, 7.709], [5.934, 3.531, 6.984], [3.774, 6.914, 6.413], [9.116, 3.374, 9.666], [2.148, 2.378, 11.31], [2.64, 9.02, 12.105], [7.532, 3.424, 6.925], [4.088, 5.933, 12.468], [3.947, 5.738, 9.164], [5.308, 9.598, 6.053], [4.627, 8.132, 5.702], [0.841, 7.464, 6.805], [4.285, 0.281, 5.635], [8.088, 4.334, 10.558], [5.868, 0.682, 17.217], [1.577, 0.682, 14.504], [10.077, 2.644, 13.159], [4.343, 5.45, 5.949], [0.032, 6.065, 9.386], [5.495, 6.232, 11.7], [0.002, 4.41, 9.628], [1.383, 5.69, 12.554], [2.984, 3.689, 11.78], [2.7, 5.767, 10.221], [9.366, 1.204, 13.49], [1.712, 0.873, 5.571], [0.13, 6.74, 12.371], [1.631, 7.632, 16.45], [3.629, 3.061, 22.551], [10.242, 8.191, 15.576], [2.678, 3.469, 18.791], [8.829, 8.307, 24.506], [3.963, 3.752, 17.105], [10.126, 3.056, 24.134], [2.215, 8.309, 23.033], [4.878, 3.057, 24.135], [6.35, 10.057, 22.743], [6.53, 1.339, 19.078], [4.926, 0.974, 20.217], [8.878, 6.556, 22.548], [8.89, 10.039, 20.456], [8.829, 1.309, 24.505], [10.126, 6.556, 24.133], [10.127, 10.056, 24.134], [7.463, 1.307, 23.03], [3.828, 6.672, 20.471], [2.428, 8.178, 20.95], [3.794, 2.946, 20.422], [4.403, 7.866, 16.404], [8.878, 10.056, 22.548], [3.58, 8.31, 24.509], [6.409, 4.722, 19.196], [0.167, 7.913, 13.46], [3.58, 4.813, 24.51], [2.214, 4.81, 23.034], [3.637, 9.882, 20.403], [2.463, 4.824, 20.93], [0.77, 4.807, 24.556], [3.58, 1.31, 24.508], [8.829, 4.808, 24.506], [1.101, 6.559, 22.745], [6.905, 10.292, 11.928], [8.88, 3.057, 22.547], [6.023, 8.306, 24.554], [10.026, 1.244, 20.331], [6.351, 3.056, 22.745], [7.7, 4.792, 20.905], [4.877, 10.056, 24.135], [1.133, 4.856, 19.384], [10.21, 8.554, 20.082], [6.022, 1.306, 24.556], [4.953, 4.938, 20.544], [1.1, 3.057, 22.746], [1.101, 10.059, 22.746], [7.464, 4.807, 23.03], [7.705, 3.082, 18.82], [2.213, 1.308, 23.034], [8.988, 6.596, 20.352], [10.224, 4.847, 20.815], [7.463, 8.307, 23.031], [1.063, 8.226, 18.598], [5.163, 2.989, 18.799], [2.531, 1.362, 20.858], [3.629, 10.058, 22.55], [4.877, 6.556, 24.134], [6.35, 6.556, 22.743], [3.629, 6.56, 22.55], [7.755, 6.21, 18.775], [7.582, 1.41, 20.912], [0.771, 8.307, 24.558], [2.314, 2.545, 16.295], [2.684, 6.575, 18.669], [9.12, 3.063, 20.404], [4.86, 8.287, 19.999], [2.524, 9.646, 18.781], [0.771, 1.306, 24.558], [2.938, 5.198, 16.201], [6.022, 4.806, 24.556], [7.819, 8.238, 20.94], [5.18, 5.34, 17.713], [9.509, 10.188, 11.208], [7.745, 10.246, 18.855], [1.134, 1.233, 18.402], [8.741, 3.594, 12.963], [10.415, 9.211, 17.365], [8.762, 9.606, 15.228], [0.023, 6.406, 18.775], [5.915, 2.007, 12.524], [3.177, 6.776, 16.857], [10.364, 3.484, 18.7], [5.41, 0.67, 14.543], [9.059, 6.81, 15.952], [9.044, 4.39, 16.623], [3.381, 9.452, 14.511], [5.314, 2.949, 15.868], [6.759, 8.251, 17.42], [7.609, 1.831, 15.546], [8.987, 0.792, 15.204]]}, "structure_after_r2SCAN": {"cell_angstrom": [10.5, 10.5, 30.0], "elements": "O Si O Si O O O O O O Si O Si O O O O Si O Si O O O Si O O Si O O O O Si Si Si O O Si O Si O O O O O O O Si Si Si O Si O Si Si O Si O O O O Si O Si Si O O O O O O Si O O Hf O O Hf Hf Hf Hf O Hf O O Hf O Hf Hf Hf Hf O Hf O O O Hf O O Hf Hf O O O O O O O O O O O Hf Hf O O O O O Hf O Hf Hf O Hf Hf O O O Hf O O O O O O O Hf O O O O O O O Ba O Ba O O O O Ba Ge O O O Ba Ba O Ba O Ge", "tags": "011100111010010010100100011001100000111000110001110100000111101111111011211212222112122221111221122112222122121211212221211211122221121111121211111111111111111111", "positions_angstrom": [[3.092, 1.121, 7.808], [0.746, 1.351, 15.231], [5.276, 5.854, 10.097], [6.051, 9.193, 11.118], [2.183, 6.984, 6.017], [3.866, 6.94, 8.058], [1.779, 2.237, 9.784], [6.59, 5.196, 12.361], [2.928, 0.962, 11.745], [9.058, 6.115, 8.726], [2.998, 9.925, 11.026], [5.565, 9.463, 7.65], [1.804, 0.98, 8.774], [0.106, 2.776, 14.587], [3.583, 2.873, 5.994], [0.832, 9.074, 6.656], [9.395, 1.899, 10.332], [8.568, 6.41, 7.216], [2.016, 10.152, 9.696], [7.041, 9.083, 8.211], [3.903, 4.361, 8.291], [9.778, 0.942, 16.024], [1.005, 6.893, 8.329], [4.42, 4.039, 6.777], [9.868, 6.897, 6.326], [5.856, 7.739, 11.852], [5.48, 0.709, 15.634], [9.535, 0.22, 5.647], [8.294, 2.97, 8.277], [0.613, 2.387, 12.151], [4.607, 9.807, 10.647], [8.001, 0.454, 6.18], [0.483, 0.132, 6.382], [3.167, 1.306, 6.203], [6.786, 10.088, 5.442], [8.024, 4.979, 6.593], [2.745, 5.166, 11.767], [9.145, 5.876, 12.466], [8.127, 4.72, 12.071], [7.524, 7.674, 7.458], [7.779, 2.079, 6.002], [0.487, 0.898, 7.829], [7.022, 8.885, 9.795], [0.128, 6.923, 10.75], [7.997, 10.326, 7.709], [5.934, 3.531, 6.984], [3.774, 6.914, 6.413], [9.152, 3.3, 9.653], [2.019, 2.275, 11.384], [2.485, 8.76, 11.918], [7.532, 3.424, 6.925], [4.07, 5.827, 12.442], [3.947, 5.738, 9.164], [5.308, 9.598, 6.053], [4.627, 8.132, 5.702], [0.841, 7.464, 6.805], [4.285, 0.281, 5.635], [8.111, 4.217, 10.556], [5.434, -0.107, 17.009], [1.037, 0.187, 14.21], [9.863, 2.444, 13.182], [4.343, 5.45, 5.949], [0.038, 6.022, 9.373], [5.476, 6.185, 11.691], [0.009, 4.369, 9.562], [1.376, 5.508, 12.525], [2.966, 3.543, 11.789], [2.697, 5.668, 10.21], [9.045, 1.026, 13.313], [1.712, 0.873, 5.571], [0.121, 6.553, 12.367], [0.969, 6.781, 16.436], [2.988, 2.158, 22.446], [9.715, 7.629, 15.542], [2.101, 2.645, 18.694], [8.188, 7.404, 24.4], [3.433, 2.936, 17.033], [9.485, 2.153, 24.028], [1.574, 7.406, 22.927], [4.237, 2.154, 24.03], [5.709, 9.154, 22.638], [5.955, 0.451, 18.945], [4.32, 0.039, 20.017], [8.238, 5.653, 22.442], [8.252, 9.135, 20.357], [8.188, 0.406, 24.4], [9.485, 5.653, 24.028], [9.486, 9.153, 24.029], [6.822, 0.404, 22.924], [3.218, 5.771, 20.382], [1.778, 7.274, 20.812], [3.177, 2.07, 20.317], [3.736, 7.061, 16.266], [8.237, 9.153, 22.443], [2.939, 7.407, 24.403], [5.829, 3.819, 19.118], [0.15, 7.618, 13.553], [2.939, 3.91, 24.404], [1.573, 3.907, 22.928], [3.038, 8.993, 20.311], [1.852, 3.93, 20.839], [0.13, 3.904, 24.45], [2.939, 0.407, 24.403], [8.189, 3.905, 24.401], [0.46, 5.656, 22.639], [6.895, 10.246, 11.938], [8.239, 2.154, 22.442], [5.382, 7.403, 24.448], [9.4, 0.335, 20.212], [5.71, 2.153, 22.639], [7.083, 3.896, 20.801], [4.236, 9.153, 24.029], [0.528, 3.977, 19.308], [9.568, 7.632, 19.997], [5.381, 0.404, 24.451], [4.344, 4.046, 20.447], [0.46, 2.154, 22.641], [0.46, 9.156, 22.64], [6.823, 3.904, 22.925], [7.124, 2.194, 18.712], [1.572, 0.405, 22.928], [8.389, 5.716, 20.266], [9.615, 3.968, 20.732], [6.822, 7.404, 22.925], [0.492, 7.362, 18.566], [4.575, 2.117, 18.701], [1.936, 0.476, 20.743], [2.988, 9.155, 22.444], [4.236, 5.653, 24.028], [5.709, 5.653, 22.638], [2.989, 5.657, 22.444], [7.207, 5.284, 18.651], [6.955, 0.515, 20.79], [0.131, 7.404, 24.452], [1.918, 1.632, 16.271], [2.092, 5.712, 18.572], [8.516, 2.162, 20.304], [4.25, 7.384, 19.924], [1.943, 8.782, 18.677], [0.131, 0.403, 24.452], [2.372, 4.36, 16.117], [5.381, 3.903, 24.45], [7.186, 7.324, 20.827], [4.639, 4.531, 17.646], [9.494, 10.056, 11.208], [7.091, 9.299, 18.767], [0.542, 0.373, 18.301], [8.596, 3.471, 13.014], [9.883, 8.509, 17.358], [8.476, 9.111, 14.835], [-0.569, 5.519, 18.651], [5.54, 1.745, 12.693], [2.537, 5.955, 16.754], [9.78, 2.607, 18.624], [4.877, -0.036, 14.351], [8.439, 6.29, 15.81], [8.568, 3.886, 16.624], [2.798, 8.835, 14.437], [4.794, 2.188, 15.741], [6.057, 7.307, 17.388], [7.075, 1.17, 15.236], [8.567, 0.3, 14.902]]}, "run_times": ["melt and quench of 2 cells with the learned potential PET-MAD, 64 runs (162 atoms): 2,371 to 5,927 s each on 4 vCPUs (AMD EPYC, Intel Xeon).", "r²SCAN relaxation, 126 runs (162 atoms): 121 to 983 s each on 16 vCPUs (AMD EPYC, Intel Xeon).", "HSE06 single point, 4 runs (162 atoms): 377 to 1,024 s each on 16 vCPUs (AMD EPYC, Intel Xeon).", "r²SCAN relaxation (162 atoms): 635 s on 16 vCPUs (AMD EPYC)."]}